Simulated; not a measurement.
{"formula": "Sc2HfP3", "space_group": "C2/m", "property": "surface energy and work function", "of": {"face": "(1 0 -1)", "termination": "Sc2HfP3, with Sc2HfP3 at 2.64 Å beneath it as cut"}, "method": {"name": "r²SCAN on a slab", "program": "dft", "known_error": "In our r²SCAN tests, work functions were 0.2 eV too low on average and up to 0.7 (37 faces of 16 crystals), and five elements' mean surface energies within 21% of measurement; compounds' are untested."}, "notes": ["The surface stress is rough: in our test on one face of a metal, it went from 0.8 to 1.9 N/m with the mesh and the thickness.", "The cut breaks 14.4 Sc–Hf (3.73 to 3.74 Å), 9.6 Sc–P (2.64 to 2.65 Å), 4.8 Hf–P (2.63 Å) and 2.4 Hf–Hf (3.73 Å) bonds per nm², for the two new faces together.", "The slab is bare and stoichiometric. A learned potential (PET-OMat) chose its cut and starting positions, from which r²SCAN relaxed it. A reconstruction may have been missed, and no other thickness was tried.", "The values leave out spin–orbit coupling."], "structure": {"cell": {"a": 6.461, "b": 11.191, "c": 6.472, "beta": 109.43}, "sites": [["Sc", "2a", 0, 0, 0], ["Sc", "2d", 0, 0.5, 0.5], ["Sc", "4g", 0, 0.3343, 0], ["Hf", "4h", 0, 0.1667, 0.5], ["P", "4i", 0.2472, 0, 0.7475], ["P", "8j", 0.2496, 0.1676, 0.2521]], "relaxed_in": "r²SCAN", "starting_structure": "a calculated one from the Alexandria database", "slab": {"atoms": 48, "thickness_A": 10.6, "surface_cell": {"a": 7.47, "b": 11.19, "gamma": 90.0}}}, "values": {"surface_energy_J_per_m2": 0.84, "work_function_eV": 3.78, "tensile_surface_stress_averaged_over_directions_N_per_m": 2.0, "outer_atoms_move_out_from_slab_middle_A": {"P": 0.1, "Hf": -0.2, "Sc": -0.11}}, "ground_state": {"method": "r²SCAN", "program": "dft", "energy_above_hull_meV_per_atom": 0, "magnetic_order": "none"}, "run_times": {"this_property": ["The learned potential PET-OMat, first guess at the structure, which DFT may not use (12 atoms): 8 s on 4 vCPUs (Intel Xeon).", "The learned potential PET-OMat, screening and relaxations of candidate slabs, 3 runs (at most 112 atoms): from 35 s (1 face) to 5.4 min (17 faces) on 16 vCPUs (AMD EPYC), summing to 6.6 min.", "r²SCAN relaxation in a fixed cell, 3 runs (cell with vacuum): from 74 s (48 atoms, 20 k-points, 4 steps) to 85 s (24 atoms, 36 k-points, 5 steps) on 16 vCPUs (Intel Xeon), summing to 4.0 min.", "r²SCAN single point, 6 runs: from 38 s (12 atoms, 1,000 k-points) to 77 s (48 atoms, 42 k-points, cell with vacuum) on 16 vCPUs (Intel Xeon), summing to 6.2 min.", "Together these used 4.5 vCPU-hours.", "These runs were for 3 cuts of its faces together."]}}